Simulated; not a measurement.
{"formula": "MnFe", "space_group": "C2/m", "property": "magnetic ground state among collinear orders", "method": {"name": "r²SCAN", "program": "dft", "known_error": "On metals of V to Ni other than oxides and halides in our tests, it told rightly whether a magnet has a net moment or is an antiferromagnet in 82 of 96, made strong magnets' net moments 14% too large on average, and gave moments to 13 of 22 that have no magnetic order. Its competing phases and elements may have used any of our builds. Put on one zero, their energies agreed within 0.13 meV per atom in nine of ten, but about one magnetic run in fifty ended in another state."}, "notes": ["The moments are spins alone, and a site's is that within a sphere whose radius is about 0.4 of its atom's shortest bond.", "r²SCAN puts the magnetic metals Cr, Fe and Co too low in energy beside many of their compounds, so one that has been made can seem unstable, most of all where that element is among its competing phases.", "Plain r²SCAN's moments in the antiferromagnetic metals that we tested were about right where the measured ones are large, but 1 to 2 μB too high where those are about 2 μB or less. Plain r²SCAN also gives moments, small or large, to many metals that have no magnetic order.", "r²SCAN's large moments on Mn made several metals' volumes over 5% too large in our tests."], "caution": "Some of these results are doubtful; see the notes after them.", "structure": {"cell": {"a": 9.633, "b": 2.615, "c": 4.587, "beta": 114.83}, "sites": [["Mn", "4i", 0.1234, 0, 0.475], ["Fe", "4i", 0.3765, 0, 0.0113]], "relaxed_in": "r²SCAN", "starting_structure": "a calculated one from the Alexandria database"}, "values": {"magnetic_order": "antiferromagnetic", "kind_of_order_is_decided_in_this_method": true, "net_moment_μB_per_formula_unit": 0.0, "site_moments_μB": {"Mn": [3.44, -3.44], "Fe": [2.83, -2.83]}, "list_of_orders": [{"order": "the ground state's order (spins opposed in none of the Mn–Mn pairs at 2.55 Å, none of the Fe–Fe pairs at 2.55 Å, all of the Mn–Mn pairs at 2.57 Å, all of the Fe–Fe pairs at 2.60 Å, none of the Fe–Mn pairs at 2.60 Å and none of the Fe–Fe pairs at 2.62 Å)", "energy_meV_per_magnetic_atom": -94}, {"order": "spins opposed in none of the Mn–Mn pairs at 2.55 Å, none of the Fe–Fe pairs at 2.55 Å, all of the Mn–Mn pairs at 2.57 Å, none of the Fe–Fe pairs at 2.60 Å, 2/3 of the Fe–Mn pairs at 2.60 Å and none of the Fe–Fe pairs at 2.62 Å", "energy_meV_per_magnetic_atom": -92}, {"order": "spins opposed in none of the Mn–Mn pairs at 2.55 Å, none of the Fe–Fe pairs at 2.55 Å, none of the Mn–Mn pairs at 2.57 Å, none of the Fe–Fe pairs at 2.60 Å, 2/3 of the Fe–Mn pairs at 2.60 Å and all of the Fe–Fe pairs at 2.62 Å", "energy_meV_per_magnetic_atom": -87}, {"order": "spins opposed in all of the Mn–Mn pairs at 2.55 Å, all of the Fe–Fe pairs at 2.55 Å, all of the Mn–Mn pairs at 2.57 Å, half of the Fe–Fe pairs at 2.60 Å, 2/3 of the Fe–Mn pairs at 2.60 Å and all of the Fe–Fe pairs at 2.62 Å (2.2 μB on Fe)", "energy_meV_per_magnetic_atom": -64}, {"order": "Fe opposed to Mn (spins opposed in none of the Mn–Mn pairs at 2.55 Å, none of the Fe–Fe pairs at 2.55 Å, none of the Mn–Mn pairs at 2.57 Å, none of the Fe–Fe pairs at 2.60 Å, all of the Fe–Mn pairs at 2.60 Å and none of the Fe–Fe pairs at 2.62 Å)", "energy_meV_per_magnetic_atom": 0}]}, "ground_state": {"method": "r²SCAN", "program": "dft", "energy_above_hull_meV_per_atom": 156}, "notes_on_the_results": {"notes": ["By their coarse meshes of k-points, the list's energies can be several meV off.", "Another structure of this formula, one from the Materials Project in space group P4/mmm, lies 41 meV per atom below the crystal.", "Spins are parallel out to 2.42 Å, and opposed in all of the Mn–Mn pairs at 2.48 Å and in none of the Fe–Mn pairs at 2.59 Å.", "This is the lowest state found from 31 collinear starts. The list's distances and energies, per Mn or Fe atom, are from rougher runs with fewer k-points, on the structure relaxed from parallel spins. With the two compared states relaxed and with the full k-points, this state lies 140 meV per Mn or Fe atom below the state that parallel spins led to. Some spins of a parallel start turned over by themselves, so there is no relaxed parallel state to compare with. The list leaves out further states, from −72 up.", "By our own fit to the orders' energies, the couplings compete. So a non-collinear order, which this search leaves out, may be lower."]}}